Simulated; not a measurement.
{"formula": "Ba2Si3O8", "space_group": "P2_1", "property": "point defect", "of": {"defect": "Cl on O's site", "site": ["O", "2a", 0.4986, 0.3592, 0.7136]}, "method": {"name": "DD-RSH-CAM supercell at one k-point, with the atoms relaxed from where r²SCAN left them after a search in PBEsol, and corrected for its size, with r²SCAN's changes of energy in a larger supercell of 208 atoms", "program": "VASP 6.6.1, with our DFT code for the band gap and the permittivities, and pydefect 0.10.1 for the correction", "known_error": "Seventeen donors' levels were 0.19 eV from measured ones on average, but the six deeper than 0.1 eV were 0.4 off and the worst 1.7; those tests had no larger supercell and no relaxation in the hybrid."}, "notes": ["In our tests on nine oxides of Zn, Cd or main-group metals, DD-RSH-CAM's gap was always wider than the measured one, by 0.7 eV on average. So this gap may be too wide, and levels may lie nearer one edge or both than is given.", "The remaining notes are on the crystal's structure and ground state.", "The gap in r²SCAN is typically 20 to 30% too narrow, by our tests."], "caution": "Some of these results are doubtful; see the notes after them.", "structure": {"cell": {"a": 12.47, "b": 4.693, "c": 13.992, "beta": 93.49}, "sites": [["Ba", "2a", 0.0819, 0, 0.1107], ["Ba", "2a", 0.083, 0.9547, 0.6112], ["Ba", "2a", 0.356, 0.4678, 0.5308], ["Ba", "2a", 0.3568, 0.4554, 0.0329], ["Si", "2a", 0.1498, 0.0221, 0.3886], ["Si", "2a", 0.1506, 0.9311, 0.8884], ["Si", "2a", 0.2236, 0.4323, 0.7752], ["Si", "2a", 0.224, 0.5289, 0.2758], ["Si", "2a", 0.4715, 0.5256, 0.812], ["Si", "2a", 0.475, 0.5268, 0.3123], ["O", "2a", 0.0293, 0.9531, 0.4153], ["O", "2a", 0.0309, 0.0097, 0.9152], ["O", "2a", 0.1409, 0.6031, 0.8424], ["O", "2a", 0.1469, 0.356, 0.3475], ["O", "2a", 0.184, 0.8576, 0.2898], ["O", "2a", 0.1898, 0.1003, 0.7923], ["O", "2a", 0.213, 0.4494, 0.1659], ["O", "2a", 0.2135, 0.499, 0.6644], ["O", "2a", 0.2352, 0.9539, 0.9787], ["O", "2a", 0.2347, 0.9815, 0.4778], ["O", "2a", 0.3428, 0.49, 0.8272], ["O", "2a", 0.3457, 0.4971, 0.3253], ["O", "2a", 0.4649, 0.9468, 0.5886], ["O", "2a", 0.4657, 0.9443, 0.0901], ["O", "2a", 0.4962, 0.8587, 0.7855], ["O", "2a", 0.4986, 0.3592, 0.7136]], "relaxed_in": "r²SCAN", "starting_structure": "a calculated one from the Materials Project"}, "values": {"host_band_gap_eV": 8.77, "stable_charges": [1, -1], "transition_levels": [{"charges": "+1/-1", "above_valence_band_eV": 5.34, "below_conduction_band_eV": 3.42}]}, "ground_state": {"method": "r²SCAN", "program": "our DFT code", "energy_above_hull_meV_per_atom": 0, "magnetic_order": "none"}, "notes_on_the_results": {"notes": ["Charges from +1 to −1 were calculated, in a supercell of 104 atoms whose images lie 9.4 Å apart. There, at one mean-value k-point, away from Γ, VASP relaxed 29 defect structures with PBEsol, and then, with r²SCAN, the best at each charge that the defect held. A relaxation stops, often at its first step in the second functional, once it is predicted to gain under 4 meV more in the first or 8 meV in the second, and that gain is counted. One that runs out of steps may have up to 50 meV left. The size correction (after Kumagai and Oba) uses a static permittivity of 6.8 to 10.0 by axis. Each of three sites of O had its own search through the charges. The numbers here are for the site O16, on which the defect costs least in r²SCAN, to within 0.05 eV, at a charge of −1. Of the 16 sites that O has, only three were calculated.", "VASP then relaxed the perfect cell and three of the defect's structures in DD-RSH-CAM, on the same lattice. The perfect cell's atoms moved by up to 0.10 Å, which gained 0.91 eV, and the defect's structures were given the same moves beforehand. The valence-band top is the perfect cell's highest level, moved by r²SCAN's step from its k-point to the true top. The gap of 8.77 eV is DD-RSH-CAM's by our DFT code on r²SCAN's structure, plus the 0.03 eV by which relaxing widened it at the cell's k-point. DD-RSH-CAM's share of exact exchange falls from 100% at short range to 37% at long range, which is the inverse of the crystal's electronic permittivity, and is half way between at 0.4 Å.", "With r²SCAN, VASP also relaxed the states that are stable or nearly so in a larger supercell, of 208 atoms whose images lie 15.6 Å apart, and corrected them likewise. That changed their energies by 0.00 eV at +1, +0.01 eV at 0 and +0.01 eV at −1. DD-RSH-CAM wasn't run in that cell, and its energies at those charges are given the same changes.", "As the Fermi level rises through the gap, the defect's charge goes from +1 to −1. (+1/−1) lies 5.34 eV above the valence-band top and 3.42 eV below the conduction-band bottom. It takes more than one electron at once (negative U), and there the charge 0 lies 0.98 eV higher.", "Counting from the valence-band top, the study from r²SCAN's energies, in HSE06's gap of 6.3 eV, has (+1/−1) at 3.57 eV. That puts (+1/−1) 2.71 eV below HSE06's conduction-band bottom.", "At a charge of +1, it has 2 Si at 2.18 Å, where O had 2 Si at 1.62 Å, and lies 0.7 Å off the site. At a charge of −1, it has 4 Si at 2.77 to 3.24 Å, 9 O at 2.84 to 3.32 Å and 3 Ba at 3.02 to 3.08 Å, where O had 2 Si at 1.62 Å, 3 O at 2.52 to 2.63 Å and 1 Ba at 3.09 Å, and lies 2.2 Å off the site.", "The defect's own relaxation in DD-RSH-CAM gained 0.06 eV at +1, 0.10 eV at 0 and 0.13 eV at −1.", "The levels on the other sites are only for information, and are from r²SCAN's energies in the first supercell, counted from HSE06's valence-band top. On O9 it costs 2.18 eV less in mid-gap, and has (+1/−1) at 4.76 eV. On O4 it costs 0.04 eV less in mid-gap, and has (+1/−1) at 3.70 eV.", "At a charge of −1 it has moved so far that it is really an interstitial beside a vacancy. Only the nearest neighbours are listed, so longer bonds may be left out. An element's sites are numbered in the order in which the structure lists them."]}, "run_times": {"this_property": ["Our DFT code, r²SCAN DFPT permittivity and Born charges with their ground state (52 atoms, 12 k-points, further k-points of its own for the field's response): 54 s on 16 vCPUs (AMD EPYC).", "Our DFT code, RPA@r²SCAN dielectric matrix at one q-point with its ground state (52 atoms, 2 k-points, 3,409 empty bands, 100 eV screening cutoff): 6.4 min on 16 vCPUs (AMD EPYC).", "Our DFT code, DD-RSH-CAM single point (52 atoms, 6 k-points): 3.0 min on 32 vCPUs (AMD EPYC).", "Our DFT code, DD-RSH-CAM's screened stand-in single point with band energies (52 atoms, 6 k-points, bands at 6 k-points): 6.5 min on 32 vCPUs (AMD EPYC).", "Our DFT code, r²SCAN single point (52 atoms, 12 k-points): 16 s on 16 vCPUs (AMD EPYC).", "Our DFT code, HSE06 single point with band energies (52 atoms, 6 k-points, bands at 6 k-points): 6.8 min on 32 vCPUs (AMD EPYC).", "Our DFT code, r²SCAN single point with band energies (52 atoms, 30 k-points, bands at 4 k-points): 24 s on 16 vCPUs (AMD EPYC).", "Our DFT code, r²SCAN DFPT Γ-point phonons, permittivity and Born charges with their ground state (52 atoms, 12 k-points, further k-points of its own for the field's response): 7.2 min on 16 vCPUs (AMD EPYC).", "pydefect, finite-size charge corrections, 30 runs: 2 to 5 s each on 4 vCPUs, summing to 81 s.", "Its runs, timed or not, include those on the perfect crystal, and the semilocal search for the defect's structures."]}}